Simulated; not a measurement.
{"formula": "Zr2PdGa", "space_group": "Amm2", "property": "plasma frequency and Fermi velocity", "method": {"name": "r²SCAN", "program": "The DFT code and BoltzTraP2 26.3.1", "known_error": "In our tests on 28 metals, its plasma frequencies missed the measured ones by 13% in the median and were mostly too high, most of all in the magnets Fe and FeSn, at 1.7 and 2.6 times the measured."}, "notes": ["BoltzTraP2 interpolated the bands from 430 irreducible k-points. The sums over the Fermi surface are at 300 K, without spin–orbit coupling. The plasma frequency is Drude's, unscreened. All electrons are taken to have one mean free path λ, which isn't calculated. Correlations that make electrons heavier are left out.", "These are the figures of the magnetic order that is given, and can change much with that order."], "caution": "The crystal's structure or ground state is in some doubt; see the notes after the results.", "values": {"plasma_frequency_eV": 3.59, "rms_fermi_velocity_1e5_m_per_s": 3.34, "resistivity_times_mean_free_path_1e-16_ohm_m2": 13.8, "lowest_plasma_frequency_eV": 2.85, "highest_plasma_frequency_eV": 4.17, "resistivity_times_mean_free_path_along_best_axis_1e-16_ohm_m2": 11.1, "resistivity_times_mean_free_path_along_worst_axis_1e-16_ohm_m2": 20.4, "spin_polarisation_of_current_percent": 11}, "structure": {"cell": {"a": 4.222, "b": 3.439, "c": 10.529}, "sites": [["Zr", "2a", 0, 0, 0], ["Zr", "2b", 0.5, 0, 0.3006], ["Pd", "2a", 0, 0, 0.7247], ["Ga", "2b", 0.5, 0, 0.5698]], "relaxed_in": "r²SCAN", "starting_structure": "a calculated one from the Alexandria database"}, "ground_state": {"method": "r²SCAN", "program": "dft", "energy_above_hull_meV_per_atom": 65, "magnetic_order": "ferromagnetic", "kind_of_order_is_decided_in_this_method": false}, "notes_on_the_results": {"notes": ["The plasma frequency is 4.17 eV along b, 3.62 along a and 2.85 along c, with a root mean square of 3.59.", "The resistivity times λ is 11.1 × 10⁻¹⁶ Ω m² along b, 12.8 along a and 20.4 along c, with a harmonic mean of 13.8.", "The mean plasma frequency is 2.67 eV for the majority spin and 2.39 eV for the minority spin, which add in squares. In these sums the two spins have 0.43 and 0.42 states per eV and atom, with root-mean-square velocities of 3.51 and 3.17 × 10⁵ m/s. With one relaxation time, the current's spin polarisation is 11%, in favour of the majority spin.", "The remaining notes are on the crystal's structure and ground state.", "The magnetic order is undecided, since the lowest states are too close to rank with confidence. DFT often gives a metal weak moments that the real one lacks, so this one's may not be real."]}, "run_times": {"this_property": ["r²SCAN single point with band energies, 3 runs (4 atoms, 3,000 k-points, spin-polarised): from 38 s (bands at 192 k-points) to 43 s (bands at 320 k-points) on 16 vCPUs (AMD EPYC), summing to 2.1 min.", "BoltzTraP2, band interpolation and Boltzmann transport, 2 runs (4 atoms): 7 s (8 bands, 192 irreducible k-points) and 7 s (9 bands, 430 irreducible k-points) on 4 vCPUs (AMD EPYC).", "Together these used 34 vCPU-minutes."]}}